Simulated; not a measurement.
{"formula": "ZnS", "space_group": "F-43m", "property": "a dopant's or impurity's charge states, levels and formation energy", "of": {"defect": "Ga on Zn's site"}, "series": ["Guests on Zn's site in ZnS (F-43m)", "Ga on Zn's site in different crystals"], "results": {"r²SCAN": {"method": {"name": "r²SCAN supercell at one k-point, searched from several starting structures in PBEsol, corrected for its size, and set against HSE06's band edges, with the energies of the states that are stable or nearly so from a larger supercell of 128 atoms", "program": "VASP 6.6.1 for the supercells and the alignment of the band edges, and our DFT code for the host's permittivities, gap in HSE06 and competing phases, with our own scripts for the search, the relaxations and the size correction", "known_error": "As it's run here, 16 levels of single donors were 0.12 eV from measured ones on average, or 39% of their mean depth. It gave no value for 4 more, which may be the harder ones. The tests of the method as it's run here weren't blind: the calculation, and our rules for which values count, were refined after results on those cases had been seen, though nothing was fitted to them. With earlier builds and no larger supercell, a blind test missed our pass mark on 20 donors, whose depths were 0.15 eV from measured ones on average (75% of the mean depth). Formation energies were checked only for 8 interstitial 3d metals in Si, and were 0.43 eV (16%) from measured ones on average, and mostly too low.", "formation_energies": "They are VASP's, all lowered by 0.01 eV, which is our DFT code's difference from it on single points at a charge of +1, each with its own elements. That is because VASP's PAW files here are lighter."}, "values": {"host_band_gap_in_HSE06_eV": 3.38, "stable_charges": null, "transition_levels": [{"charges": "+1/0", "above_valence_band_eV": null, "below_conduction_band_eV": null}, {"charges": "0/-1", "above_valence_band_eV": null, "below_conduction_band_eV": null}], "formation_energy_with_fermi_level_at_valence_band_top_eV": {"+1": -1.62, "0": null, "-1": 4.62}, "formation_energy_with_fermi_level_in_mid_gap_eV": 0.06, "growth_for_these_energies": {"favours_the_defect": "most", "chemical_potentials_from_elements_at_0_K_eV": {"Ga": 0.0, "Zn": -0.41}, "in_equilibrium_with": ["solid GaS from the Materials Project"]}, "unpaired_electrons": {"+1": 0, "0": 1, "-1": 0}}, "bader_charges": {"method": "Bader's partition of r²SCAN's density in our DFT code, on VASP's structures and spins, in units of e. They are usually much smaller than formal charges.", "by_the_cell's_charge": {"+1": {"guest": 1.36, "atom_that_it_replaces": 0.97, "nearest_neighbours": [{"element": "S", "count": 4, "mean_charge": -0.95, "in_the_perfect_crystal": -0.97}]}, "−1": {"guest": 0.58, "atom_that_it_replaces": 0.97, "nearest_neighbours": [{"element": "Zn", "count": 3, "mean_charge": 0.95, "in_the_perfect_crystal": 0.97}, {"element": "S", "count": 3, "mean_charge": -0.99, "in_the_perfect_crystal": -0.97}]}}}, "second_code": {"method": "Our DFT code repeated the stable states in r²SCAN as single points on VASP's structures and spins, with its own PAW files and its own energies of the elements. It then searched each for a lower electronic state, with the spin free and the atoms held. The structures, the band edges, any change in a larger supercell and any hydrogen-like estimate are taken from the first calculation, so those aren't checked. For a localised carrier only the closed shell at its structure was repeated, since its energy is taken from that.", "formation_energy_from_the_elements_in_mid_gap": {"VASP_eV": 0.49, "dft_eV": 0.47, "difference_as_percent": -2.7}, "search_by_charge": {"+1": "It found no state more than 0.05 eV lower.", "−1": "It found no state more than 0.05 eV lower."}}}, "HSE06": {"method": {"name": "HSE06 supercell at one k-point, with the atoms relaxed from where r²SCAN left them after a search in PBEsol, and corrected for its size, with r²SCAN's changes of energy in a larger supercell of 128 atoms", "program": "Our DFT code, after the semilocal runs in VASP 6.6.1, with our own scripts for the search, the relaxations and the size correction", "known_error": "As it's run here, 19 levels of single donors were 0.10 eV from measured ones on average, or 32% of their mean depth. It gave no value for 1 more, which may be the harder ones. The tests of the method as it's run here weren't blind: the calculation, and our rules for which values count, were refined after results on those cases had been seen, though nothing was fitted to them. With an earlier build of VASP, no larger supercell and the atoms held, a blind test missed our pass mark on 20 donors, whose depths were 0.13 eV from measured ones on average (59% of the mean depth)."}, "values": {"host_band_gap_eV": 3.38, "stable_charges": null, "transition_levels": [{"charges": "+1/-1", "above_valence_band_eV": null, "below_conduction_band_eV": null}]}}, "DD-RSH-CAM": {"method": {"name": "DD-RSH-CAM supercell at one k-point, with the atoms relaxed from where r²SCAN left them after a search in PBEsol, and corrected for its size, with r²SCAN's changes of energy in a larger supercell of 128 atoms", "program": "Our DFT code, after the semilocal runs in VASP 6.6.1, with our own scripts for the search, the relaxations and the size correction", "known_error": "As it's run here, 20 levels of single donors were 0.15 eV from measured ones on average, or 50% of their mean depth, and mostly too deep. The tests of the method as it's run here weren't blind: the calculation, and our rules for which values count, were refined after results on those cases had been seen, though nothing was fitted to them. With an earlier build of VASP, no larger supercell and the atoms held, a blind test missed our pass mark on 17 donors, whose depths were 0.19 eV from measured ones on average (79% of the mean depth)."}, "values": {"host_band_gap_eV": 4.09, "stable_charges": [1, -1], "transition_levels": [{"charges": "+1/-1", "above_valence_band_eV": 3.77, "below_conduction_band_eV": 0.32}]}}}, "agreement": "This defect has settled charges or levels only in DD-RSH-CAM, so no other functional confirms them.", "formation_energy_from_the_elements_in_mid_gap": {"about": "The guest comes from its element at 0 K, and any atom that it replaces returns to its own, so no compound limits their chemical potentials. The Fermi level is in the middle of HSE06's gap, and each method has its own lowest charge there. The elements have r²SCAN's structures and magnetic orders in each method, but for weak moments and moves worth under 0.05 eV, and any change that r²SCAN found in a larger supercell is added in each. Unless it's noted otherwise, the r²SCAN and rev-vdW-DF2 values are VASP's, shifted by our DFT code's difference from it on single points in r²SCAN. The HSE06 value comes from the same code and supercells as its levels, with no dispersion forces. The rev-vdW-DF2 value comes from single points in VASP on r²SCAN's structures and spins, at each charge within 0.5 eV of the lowest in r²SCAN. HSE06's and rev-vdW-DF2's formation energies haven't been checked against measurements.", "r²SCAN": {"program": "VASP, shifted towards our DFT code", "charge": 1, "energy_eV": 0.47}, "HSE06": {"program": "our DFT code", "charge": 1, "energy_eV": 0.44, "by_charge_with_fermi_level_at_valence_band_top_eV": {"+1": -1.25}}, "rev-vdW-DF2": {"program": "VASP, shifted towards our DFT code", "charge": 1, "energy_eV": 0.45}, "agreement": {"on_the_sign": "they agree", "spread_eV": 0.03, "spread_as_percent_of_the_mean_size": 7}}, "explaining_quantities": {"about": "These are for the first supercell, and the charges that came out stable, except those whose energy is only an estimate. Each functional relaxes from the last one's structure, and stops once it's predicted to gain under 8 meV more (16 in r²SCAN, after its first step), so distances may be a few hundredths of an Å off its own minimum, or still the last one's. One k-point can split bonds that should be equal, by as much as 6% for a soft centre in a narrow gap, and so a splitting of that size doesn't show a real distortion. A guest's move off its site may be false too. Orbitals are Kohn–Sham ones at the supercell's one k-point, which misses the band edges, and count from that functional's own valence-band top with no correction for the cell's charge, so they aren't transition levels. The nearest atoms needn't all be bonded.", "host_band_edges_on_r²SCAN's_structure_with_the_mean_potentials_aligned": {"r²SCAN": {"valence_band_top_eV": 0.0, "conduction_band_bottom_eV": 2.7}, "HSE06": {"valence_band_top_eV": -0.45, "conduction_band_bottom_eV": 2.92}}, "host_static_permittivity_in_r²SCAN_principal_values": [8.5, 8.5, 8.5], "r²SCAN": {"moments_and_shares": "within VASP's atomic spheres", "nearest_atoms_of_the_replaced_atom_Å": {"S": [2.33, 2.33, 2.34, 2.34]}, "by_charge": {"+1": {"is_settled": false, "nearest_atoms_Å": {"S": [2.29, 2.29, 2.29, 2.29]}, "guest_off_its_site_Å": 0.01, "largest_move_of_a_host_atom_Å": 0.05, "the_cell's_moment_μB": 0, "highest_filled_orbital": {"eV": -0.15, "percent_on_the_guest": 0}, "lowest_empty_orbital": {"eV": 3.22, "percent_on_the_guest": 28}}, "0": {"is_settled": false, "nearest_atoms_Å": {"S": [2.45, 2.45, 2.46, 2.46]}, "guest_off_its_site_Å": 0.11, "largest_move_of_a_host_atom_Å": 0.19, "percent_of_the_trapped_carrier_on_the_guest": 41}, "-1": {"is_settled": false, "nearest_atoms_Å": {"S": [2.48, 2.49, 2.49], "Zn": [2.84, 2.85, 2.85]}, "guest_off_its_site_Å": 1.37, "largest_move_of_a_host_atom_Å": 0.23, "the_cell's_moment_μB": 0, "highest_filled_orbital": {"eV": 1.69, "percent_on_the_guest": 40}, "lowest_empty_orbital": {"eV": 3.68, "percent_on_the_guest": 2}}}}, "HSE06": {"moments_and_shares": "Hirshfeld's and Voronoi's, in our DFT code", "nearest_atoms_of_the_replaced_atom_Å": {"S": [2.33, 2.33, 2.34, 2.34]}, "by_charge": {"+1": {"is_settled": false, "nearest_atoms_Å": {"S": [2.3, 2.3, 2.3, 2.3]}, "guest_off_its_site_Å": 0.0, "largest_move_of_a_host_atom_Å": 0.05, "the_cell's_moment_μB": 0, "highest_filled_orbital": {"eV": -0.18, "percent_on_the_guest": 0}, "lowest_empty_orbital": {"eV": 3.96, "percent_on_the_guest": 19}}, "-1": {"is_settled": false, "nearest_atoms_Å": {"S": [2.48, 2.49, 2.49], "Zn": [2.85, 2.85, 2.86]}, "guest_off_its_site_Å": 1.36, "largest_move_of_a_host_atom_Å": 0.25, "the_cell's_moment_μB": 0, "highest_filled_orbital": {"eV": 1.94, "percent_on_the_guest": 34}, "lowest_empty_orbital": {"eV": 4.41, "percent_on_the_guest": 2}}}}, "DD-RSH-CAM": {"moments_and_shares": "Hirshfeld's and Voronoi's, in our DFT code", "nearest_atoms_of_the_replaced_atom_Å": {"S": [2.33, 2.33, 2.34, 2.34]}, "by_charge": {"+1": {"no_atom_moved_in_this_functional": true, "nearest_atoms_Å": {"S": [2.29, 2.29, 2.29, 2.29]}, "guest_off_its_site_Å": 0.01, "largest_move_of_a_host_atom_Å": 0.05, "the_cell's_moment_μB": 0, "highest_filled_orbital": {"eV": -0.19, "percent_on_the_guest": 0}, "lowest_empty_orbital": {"eV": 4.75, "percent_on_the_guest": 17}}, "-1": {"nearest_atoms_Å": {"S": [2.46, 2.47, 2.47], "Zn": [2.85, 2.86, 2.86]}, "guest_off_its_site_Å": 1.35, "largest_move_of_a_host_atom_Å": 0.3, "the_cell's_moment_μB": 0, "highest_filled_orbital": {"eV": 2.27, "percent_on_the_guest": 35}, "lowest_empty_orbital": {"eV": 5.16, "percent_on_the_guest": 2}}}}}, "structure": {"host": {"relaxed_in": "r²SCAN", "relaxed_by": "our DFT code", "cell": {"a": 5.39}, "sites": [["Zn", "4a", 0, 0, 0], ["S", "4c", 0.25, 0.25, 0.25]], "starting_structure": "a measured one from the Crystallography Open Database"}, "defect_in_r²SCAN": {"supercell_vectors_Å": [[-8.085, 0.0, 8.085], [0.0, 8.085, 8.085], [-8.085, 8.085, 0.0]], "the_16_nearest_atoms_from_the_guest_by_charge_Å": {"+1, not settled": [["S", -1.33, 1.31, -1.32], ["S", 1.32, 1.31, 1.32], ["S", 1.32, -1.33, -1.32], ["S", -1.32, -1.33, 1.32], ["Zn", 2.71, -2.71, 0.03], ["Zn", 2.71, -0.03, 2.71], ["Zn", -0.04, -2.71, -2.71], ["Zn", -2.71, -2.71, -0.03], ["Zn", 0.04, -2.71, 2.71], ["Zn", -2.71, 0.03, 2.71], ["Zn", -2.72, -0.03, -2.71], ["Zn", 2.71, 0.03, -2.71], ["Zn", 0.03, 2.71, -2.71], ["Zn", 2.72, 2.72, -0.03], ["Zn", -0.03, 2.71, 2.72], ["Zn", -2.72, 2.72, 0.03]], "0, not settled": [["S", 1.37, 1.51, 1.36], ["S", -1.38, 1.47, -1.39], ["S", 1.44, -1.32, -1.5], ["S", -1.5, -1.32, 1.44], ["Zn", -0.04, -2.61, 2.7], ["Zn", 2.7, -2.61, -0.04], ["Zn", 2.68, 0.11, 2.68], ["Zn", -2.75, -2.61, -0.01], ["Zn", -0.01, -2.61, -2.75], ["Zn", -2.72, 0.1, -2.71], ["Zn", -2.76, 0.13, 2.71], ["Zn", 2.72, 0.13, -2.77], ["Zn", -0.03, 2.82, 2.68], ["Zn", 2.68, 2.82, -0.04], ["Zn", -2.71, 2.8, -0.01], ["Zn", -0.01, 2.8, -2.72]], "-1, not settled": [["S", 0.64, 2.31, 0.64], ["S", 0.68, -0.62, -2.31], ["S", -2.31, -0.62, 0.68], ["Zn", -0.81, -1.91, 1.94], ["Zn", 1.95, -1.91, -0.81], ["Zn", 1.93, 0.83, 1.93], ["S", 0.56, -3.26, 0.56], ["S", 3.3, -0.53, 0.55], ["S", 0.55, -0.54, 3.3], ["S", -1.99, 2.02, -2.0], ["Zn", -0.77, -1.89, -3.51], ["Zn", -3.51, -1.89, -0.78], ["Zn", -0.8, 3.54, 1.92], ["Zn", 1.92, 3.54, -0.8], ["Zn", -3.53, 0.84, 1.93], ["Zn", 1.93, 0.83, -3.53]]}}}, "notes": {"on all the methods": ["Charges from +1 to −1 were calculated, in a supercell of 54 atoms whose images lie 11.4 Å apart. There, at one mean-value k-point, away from Γ, VASP relaxed 26 defect structures with PBEsol, and then, with r²SCAN, the best at each charge that the defect held. A relaxation stops, often at its first step in the second functional, once it is predicted to gain under 4 meV more in the first or 8 meV in the second (16 after its first step), and that gain is counted. One that runs out of steps may have up to 50 meV left. The size correction (after Kumagai and Oba) uses a static permittivity of 8.5. Of the structures in PBEsol, 12 began from random distortions, at charges of +1, 0 and −1. Where PBEsol left other forms near the best there, the lowest few were relaxed in r²SCAN too. Last, two in PBEsol began from the best structure of a nearby charge. That stage found no clearly lower state that is counted.", "Only the nearest neighbours are listed, so longer bonds may be left out.", "Every value leaves out spin–orbit coupling, which in r²SCAN narrows the host's gap by 0.02 eV (1%).", "The host was relaxed with its symmetry kept. On a coarser k-mesh that both codes took, VASP's gap with the supercell's PAW files differs from our DFT code's in HSE06 by −0.023 eV (−0.7%), and in DD-RSH-CAM by −0.018 eV (−0.4%).", "DD-RSH-CAM's share of exact exchange comes from the electronic permittivity in r²SCAN, and wasn't made self-consistent. Fitted to the screening in the random-phase approximation on r²SCAN's bands, its inverse range is 1.30 Å⁻¹.", "The search can still miss a lower structure. In 91 settled defects of a random sample, twelve further random starting structures at each charge that they held lowered the least energy at some Fermi level by over 0.1 eV in 11, in r²SCAN's first supercell. The median of those falls was 0.4 eV (17% of the gap), and the largest 1.9 eV. Counting unstable charges too, 27 of 424 states fell by over 0.1 eV. This record's values include no such further random structures.", "To scale any error here, 0.1 eV is 3% of this crystal's gap in HSE06. The tests and other runs of ours that the methods' notes cite mostly used earlier builds of the programs."], "on r²SCAN": ["Aligned by the mean electrostatic potential, HSE06's valence-band top lies 0.45 eV below r²SCAN's, and its conduction-band bottom 0.22 eV above r²SCAN's, whose gap is 2.70 eV with the supercell's settings. Unless it is said below, a deep level stays put while those edges move, so its depth changes by that edge's shift.", "With r²SCAN, VASP also relaxed the states that are stable or nearly so in a larger supercell, of 128 atoms whose images lie 15.2 Å apart, and corrected them likewise. That changed their energies by −0.01 eV at +1, −0.01 eV at 0, 0.00 eV at 0 with the electron trapped and −0.02 eV at −1. The results include those changes, while the structures and the relaxation that follows a capture are the first cell's. Any other charge takes the change of the nearest one that was repeated without a trapped carrier. Counting from the valence-band top, the first cell alone gave (+1/0) at 2.86 eV. Not all of that is settled.", "The charges' crossing (+1/−1) lies 3.12 eV above the valence-band top.", "At a charge of +1, it has 4 S at 2.29 Å, where Zn had 4 S at 2.33 Å. At a charge of −1, it has 3 S at 2.48 Å and 3 Zn at 2.84 Å, where Zn had 4 S at 2.33 Å (of which 1 S is now 3.47 Å away), and lies 1.4 Å off the site. At a charge of 0 the defect has the localised electron. 41% of its orbital is on one Ga, with 46% in all on four S nearby. The Ga's 4 bonds to S, of 2.29 Å, lengthen by 0.17 Å.", "The following capture's numbers are only for information, and aren't settled, since the energy of one of its two charges isn't. At a charge of 0 the defect can capture a hole from the valence-band top, which frees 2.87 eV. The atoms then move, by 2.6 amu^½ Å in mass-weighted distance, and give 0.77 eV to phonons, so the emission peaks at 2.11 eV. Of that relaxation, 0.12 eV is the correction for the cell's size, mostly for the ions' polarisation beyond it. The motion and its forces are only those within the cell. By the forces that set off that motion, the phonons' mean energy is 34 meV, and so the Huang–Rhys factor is 22. That makes the band 0.38 eV wide at half its height in the cold, and 0.50 eV at 300 K. The two states' parabolas cross 1.4 eV up, which is the classical barrier to capture without light. Any error in HSE06's gap passes into these energies.", "At a charge of 0 the electron is loosely trapped. In our tests such ones came out up to 1.1 eV deeper than in HSE06, so that charge's energy and levels aren't settled.", "These numbers aren't settled, and are only for information. The charges that came out stable are +1, 0 and −1. With the Fermi level at the valence-band top, the formation energy came out at 1.25 eV at a charge of 0. A localised carrier's energy is from an orbital of the distorted cell without it, and moves with its band edge from r²SCAN to HSE06. Counted from the valence-band top, the runs put the level (+1/0) at 2.87 eV and the level (0/−1) at 3.37 eV.", "With the Fermi level less than 1.62 eV above the valence-band top its energy is below zero, so it would form until it had pushed the Fermi level back.", "HSE06 often makes so wide a gap too narrow, by a few tenths of an eV or, in the widest, by over 2 eV, so levels may lie further from one edge or both than is given, and one just inside the true gap may be missed. The edges' error also passes into the formation energies of charged states, and of those with a shallow or localised carrier.", "The chemical potentials rest on energies at 0 K in r²SCAN, by our DFT code, of the elements, the host and any competing phases, each relaxed within its symmetry and searched for lower magnetic states in small cells. Those phases were picked from lists of known and predicted crystals by earlier calculations and learned potentials' estimates, so one may have been missed. Unmeasured cells that seem to be only the host with a little of the guest weren't counted.", "The formation energy depends only on the difference between the two chemical potentials, and other pairs may give the same."], "on HSE06": ["Our DFT code then relaxed the perfect cell and four of the defect's structures in HSE06, on the same lattice. The perfect cell's atoms hardly moved. The valence-band top is the perfect cell's highest level, moved by HSE06's step from its k-point to the true top, and the gap of 3.4 eV is HSE06's by our DFT code.", "At each structure's end our DFT code searched for a lower electronic state, with the net spin free. The atoms were held in that search, so it can miss a state that is lower only once they have moved. For the states that count it found none more than 0.03 eV lower.", "With r²SCAN, VASP also relaxed the states that are stable or nearly so in a larger supercell, of 128 atoms whose images lie 15.2 Å apart, and corrected them likewise. That changed their energies by −0.01 eV at +1, 0.00 eV at 0 and −0.02 eV at −1. HSE06 wasn't run in that cell, and its energies at those charges are given the same changes. Any other charge takes the change of the nearest one that was repeated without a trapped carrier. Where its own electron is spread and not trapped, that state takes the change of the one without it.", "As the Fermi level rises through the gap, the defect's charge seems to go from +1 to −1. (+1/−1) isn't settled: at a charge of 0, the study in r²SCAN, with self-interaction taken out, traps its electron, and the hybrid binds it less than that study does, and by under 0.6 eV if at all, starting from a structure from that study. Whatever that state's energy, the charges +1 and −1 cross 3.22 eV above the valence-band top and 0.15 eV below the conduction-band bottom, so the donor level is at least that deep. The charge of −1 may not be stable at all, since the state at a charge of 0 may lie lower.", "Counting from the valence-band top, the study from r²SCAN's energies, in the same gap, has (+1/0) at 2.87 eV; (0/−1) unsettled at 3.37 eV. That study's energy at a charge of 0 isn't plain r²SCAN's, whose self-interaction tends to spread a carrier. The trapped electron's energy is taken from its orbital, as calculated in the same structure without that carrier. Not all of that study's levels are settled.", "At a charge of +1, it has 4 S at 2.30 Å, where Zn had 4 S at 2.33 Å. At a charge of −1, it has 3 S at 2.49 Å and 3 Zn at 2.85 Å, where Zn had 4 S at 2.33 Å (of which 1 S is now 3.44 Å away), and lies 1.4 Å off the site.", "The defect's own relaxation in HSE06 gained 0.00 eV at +1 and 0.01 eV at −1. With self-interaction taken out, the study in r²SCAN traps an electron 0.50 eV from the conduction-band bottom, at a charge of 0. Methods can differ by half an eV or more on such a carrier, even on one structure.", "These further numbers aren't settled. A state at a charge of 0 isn't counted, since a carrier is bound less than in r²SCAN with its self-interaction taken out. If it is counted, then by HSE06's own states, at +1, 0 and −1, the metastable (+1/0) lies 0.05 eV below the conduction-band bottom.", "HSE06 often makes so wide a gap too narrow, by a few tenths of an eV or, in the widest, by over 2 eV, so levels may lie further from one edge or both than is given, and one just inside the true gap may be missed."], "on DD-RSH-CAM": ["Our DFT code then relaxed the perfect cell and four of the defect's structures in DD-RSH-CAM, on the same lattice. The perfect cell's atoms hardly moved. The valence-band top is the perfect cell's highest level, moved by DD-RSH-CAM's step from its k-point to the true top, and the gap of 4.1 eV is DD-RSH-CAM's by our DFT code. DD-RSH-CAM's share of exact exchange falls from 100% at short range to 18% at long range, which is the inverse of the crystal's electronic permittivity, and is half way between at 0.4 Å.", "At each structure's end our DFT code searched for a lower electronic state, with the net spin free. The atoms were held in that search, so it can miss a state that is lower only once they have moved. For the states that count it found none more than 0.03 eV lower.", "With r²SCAN, VASP also relaxed the states that are stable or nearly so in a larger supercell, of 128 atoms whose images lie 15.2 Å apart, and corrected them likewise. That changed their energies by −0.01 eV at +1, 0.00 eV at 0 and −0.02 eV at −1. DD-RSH-CAM wasn't run in that cell, and its energies at those charges are given the same changes. Any other charge takes the change of the nearest one that was repeated without a trapped carrier. Where its own electron is spread and not trapped, that state takes the change of the one without it.", "As the Fermi level rises through the gap, the defect's charge goes from +1 to −1. (+1/−1) lies 3.77 eV above the valence-band top and 0.32 eV below the conduction-band bottom. It takes more than one electron at once (negative U), and there the charge 0 lies 0.14 eV higher.", "Counting from the valence-band top, the study from r²SCAN's energies, in HSE06's gap of 3.4 eV, has (+1/0) at 2.87 eV; (0/−1) unsettled at 3.37 eV. That puts (+1/0) 0.50 eV below HSE06's conduction-band bottom. That study's energy at a charge of 0 isn't plain r²SCAN's, whose self-interaction tends to spread a carrier. The trapped electron's energy is taken from its orbital, as calculated in the same structure without that carrier. Not all of that study's levels are settled.", "At a charge of +1, it has 4 S at 2.29 Å, where Zn had 4 S at 2.33 Å. At a charge of −1, it has 3 S at 2.46 Å and 3 Zn at 2.86 Å, where Zn had 4 S at 2.33 Å (of which 1 S is now 3.38 Å away), and lies 1.3 Å off the site.", "The defect's own relaxation in DD-RSH-CAM gained 0.00 eV at +1, 0.03 eV at 0 and 0.02 eV at −1. With self-interaction taken out, the study in r²SCAN traps an electron 0.50 eV from the conduction-band bottom, at a charge of 0. Methods can differ by half an eV or more on such a carrier, even on one structure.", "The following capture's numbers are only for information, and aren't settled, since one of its two states isn't counted as stable. At a charge of −1 the defect can capture a hole from the valence-band top, which frees 3.63 eV. The atoms then move, by 10.4 amu^½ Å in mass-weighted distance, and give 1.00 eV to phonons, so the emission peaks at 2.63 eV. Of that relaxation, 0.12 eV is the correction for the cell's size, mostly for the ions' polarisation beyond it. The motion and its forces are only those within the cell. By the forces that set off that motion, the phonons' mean energy is 26 meV, and so the Huang–Rhys factor is 39. That makes the band 0.38 eV wide at half its height in the cold, and 0.56 eV at 300 K. The two states' parabolas cross 1.7 eV up, which is the classical barrier to capture without light. Any error in DD-RSH-CAM's gap passes into these energies. This capture is at the level (0/−1), 3.63 eV above the valence-band top and 0.46 eV below the conduction-band bottom. That isn't among the levels above, since the state at a charge of 0 misses being stable by 0.14 eV where it comes nearest. In that state, with one unpaired electron and 60% of the atoms' spin on one Ga and two S, it has 4 S at 2.41 Å, where Zn had 4 S at 2.33 Å."]}, "run_times": ["HSE06 single point, with a search for lower states, in our DFT code (54 atoms): 116 s on 8 vCPUs (AMD EPYC).", "HSE06 relaxation, with a search for lower states, in our DFT code, 5 runs (54 atoms): 53 to 407 s each on 8 vCPUs (AMD EPYC, Intel Xeon).", "HSE06 band edges of the host in our DFT code (2 atoms): 4 s on 16 vCPUs (AMD EPYC).", "DD-RSH-CAM single point, with a search for lower states, in our DFT code, 2 runs (54 atoms): 165 to 324 s each on 8 vCPUs (AMD EPYC).", "DD-RSH-CAM relaxation, with a search for lower states, in our DFT code, 5 runs (54 atoms): 70 to 315 s each on 8 vCPUs (AMD EPYC, Intel Xeon).", "DD-RSH-CAM band edges of the host in our DFT code (2 atoms): 7 s on 16 vCPUs (AMD EPYC).", "HSE06 single point of a reference in our DFT code, 2 runs (2 to 4 atoms): 15 to 23 s each on 8 vCPUs (AMD EPYC).", "r²SCAN single point, with a search for lower states, in our DFT code, 4 runs (54 atoms): 29 to 119 s each on 8 vCPUs (AMD EPYC, Intel Xeon).", "r²SCAN single point of a reference in our DFT code, 2 runs (2 to 4 atoms): 3 to 6 s each on 8 vCPUs (AMD EPYC)."]}